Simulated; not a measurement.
{"formula": "NH4ScF4", "space_group": "Pnma", "property": "electric field gradients and quadrupole couplings", "method": {"name": "r²SCAN+rVV10", "program": "dft", "known_error": "In our tests on 74 crystals, 83 quadrupole couplings of various elements lay typically 10% from the measured ones, and within 25% four times in five, though small ones can be far off."}, "notes": ["The gradients are for atoms at rest. Vzz is the tensor's principal value of largest size. A coupling is the size of eQVzz/h, for the isotope's tabulated quadrupole moment Q (Stone, IAEA, INDC(NDS)-0833, 2021). A site's number counts its element's sites in the structure's order.", "Our tests had no ²H, and no ¹⁴N in a molecule. Where water or a CH₃, NH₃ or NH₄ group turns, a measured coupling is an average, and can be far smaller.", "The remaining notes are on the crystal's structure and ground state.", "The gap in r²SCAN+rVV10 is typically 20 to 30% too narrow, by our tests."], "values": {"sites": {"N1": {"Vzz_1e21_V_per_m2": -0.2, "asymmetry": 0.47, "isotope": "14N", "quadrupole_coupling_size_MHz": 0.101, "highest_NQR_line_MHz": 0.088}, "N2": {"Vzz_1e21_V_per_m2": -0.22, "asymmetry": 0.44, "isotope": "14N", "quadrupole_coupling_size_MHz": 0.107, "highest_NQR_line_MHz": 0.092}, "H1": {"Vzz_1e21_V_per_m2": 3.12, "asymmetry": 0.06, "isotope": "2H", "quadrupole_coupling_size_MHz": 0.216, "highest_NQR_line_MHz": 0.165}, "H2": {"Vzz_1e21_V_per_m2": 3.14, "asymmetry": 0.06, "isotope": "2H", "quadrupole_coupling_size_MHz": 0.217, "highest_NQR_line_MHz": 0.166}, "H3": {"Vzz_1e21_V_per_m2": 3.13, "asymmetry": 0.06, "isotope": "2H", "quadrupole_coupling_size_MHz": 0.216, "highest_NQR_line_MHz": 0.165}, "H4": {"Vzz_1e21_V_per_m2": 3.13, "asymmetry": 0.06, "isotope": "2H", "quadrupole_coupling_size_MHz": 0.216, "highest_NQR_line_MHz": 0.165}, "H5": {"Vzz_1e21_V_per_m2": 2.73, "asymmetry": 0.01, "isotope": "2H", "quadrupole_coupling_size_MHz": 0.189, "highest_NQR_line_MHz": 0.142}, "H6": {"Vzz_1e21_V_per_m2": 2.74, "asymmetry": 0.0, "isotope": "2H", "quadrupole_coupling_size_MHz": 0.189, "highest_NQR_line_MHz": 0.142}, "Sc": {"Vzz_1e21_V_per_m2": -3.0, "asymmetry": 0.07, "Vzz_axis": "towards a neighbouring F", "isotope": "45Sc", "quadrupole_coupling_size_MHz": 15.9, "highest_NQR_line_MHz": 3.41}, "F1": {"Vzz_1e21_V_per_m2": 4.48, "asymmetry": 0.14}, "F2": {"Vzz_1e21_V_per_m2": 4.45, "asymmetry": 0.14}, "F3": {"Vzz_1e21_V_per_m2": -2.19, "asymmetry": 0.45}, "F4": {"Vzz_1e21_V_per_m2": -2.28, "asymmetry": 0.38}, "F5": {"Vzz_1e21_V_per_m2": 5.33, "asymmetry": 0.17}}}, "structure": {"cell": {"a": 13.385, "b": 7.735, "c": 8.004}, "sites": [["N", "4c", 0.0054, 0.25, 0.1234], ["N", "4c", 0.0099, 0.25, 0.6256], ["H", "4c", 0.0511, 0.25, 0.021], ["H", "4c", 0.0537, 0.25, 0.521], ["H", "4c", 0.0496, 0.25, 0.2276], ["H", "4c", 0.0558, 0.25, 0.7279], ["H", "8d", 0.0333, 0.6396, 0.3734], ["H", "8d", 0.0377, 0.6395, 0.8772], ["Sc", "8d", 0.2489, 0.5002, 0.3743], ["F", "4c", 0.2841, 0.25, 0.3285], ["F", "4c", 0.2872, 0.25, 0.9201], ["F", "8d", 0.1037, 0.054, 0.3705], ["F", "8d", 0.1062, 0.0551, 0.8786], ["F", "8d", 0.2472, 0.5473, 0.1243]], "relaxed_in": "r²SCAN+rVV10", "starting_structure": "a measured one from the Crystallography Open Database"}, "ground_state": {"method": "r²SCAN+rVV10", "program": "dft", "energy_above_hull_meV_per_atom": 0, "magnetic_order": "none"}, "notes_on_the_results": {"notes": ["Among the atoms of Sc, Vzz lies along 4 different directions."]}, "run_times": {"this_property": ["r²SCAN+rVV10 single point with electric field gradients (80 atoms, 75 k-points): 34 s on 16 vCPUs (AMD EPYC)."]}}